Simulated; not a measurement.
{"formula": "CaZnSi", "space_group": "P6_3/mmc", "property": "Bader charges", "method": {"name": "r²SCAN, with Bader's analysis of the density", "program": "our DFT code", "known_error": "In our tests on over 100 crystals, our DFT code's and VASP's mean charges of an element differed by 0.01 e in the median, and by about 0.3 e at most, in perchlorates, where our DFT code's match a calculation with all the electrons."}, "notes": ["A Bader charge is not an oxidation state: in a salt it's usually smaller, and in an alloy it also counts how the atoms share the space.", "Our own script averages the atoms' charges, and gives any maximum of the density on a bond between two like atoms of a non-metal or metalloid to those atoms.", "Electrons between the atoms, as in an electride, count as an atom's unless the density has a maximum there."], "caution": "The crystal's structure or ground state is in some doubt; see the notes after the results.", "values": {"mean_charges_e": {"Ca": 1.41, "Zn": -0.23, "Si": -1.18}, "mean_basin_volumes_Å3": {"Ca": 14.2, "Zn": 19.7, "Si": 29.2}}, "structure": {"cell": {"a": 4.195, "c": 8.285}, "sites": [["Ca", "2a", 0, 0, 0], ["Zn", "2c", "1/3", "2/3", 0.25], ["Si", "2d", "1/3", "2/3", 0.75]], "relaxed_in": "r²SCAN", "starting_structure": "a calculated one from the Open Quantum Materials Database"}, "ground_state": {"method": "r²SCAN", "program": "our DFT code", "energy_above_hull_meV_per_atom": 0, "magnetic_order": "none"}, "notes_on_the_results": {"notes": ["The remaining notes are on the crystal's structure and ground state.", "The crystal's relaxation began in space group P6_3mc with 6 atoms in the primitive cell, and ended within 0.03 Å of the higher symmetry of space group P6_3/mmc.", "Learned potentials relaxed some other structures of this formula and put them higher, and DFT didn't calculate them, so one may still be lower."]}, "run_times": {"this_property": ["Our DFT code, r²SCAN single point with Bader charges (6 atoms, 864 k-points): 10 s on 4 vCPUs (AMD EPYC)."]}}